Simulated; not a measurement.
{"formula": "MgZr4Co2In4", "space_group": "P2/m", "property": "magnetic ground state among collinear orders", "method": {"name": "r²SCAN", "program": "dft", "known_error": "On metals of V to Ni other than oxides and halides in our tests, it told rightly whether a magnet has a net moment or is an antiferromagnet in 82 of 96, made strong magnets' net moments 14% too large on average, and gave moments to 13 of 22 that have no magnetic order. Its competing phases and elements may have used any of our builds. Put on one zero, their energies agreed within 0.13 meV per atom in nine of ten, but about one magnetic run in fifty ended in another state."}, "notes": ["The moments are spins alone, and a site's is that within a sphere whose radius is about 0.4 of its atom's shortest bond.", "A label such as Zr1 counts that element's sites, in the structure's order.", "The polarisation is averaged over about 0.1 eV.", "Moments that are too large can reverse the polarisation's sign, as they do in iron.", "r²SCAN puts the magnetic metals Cr, Fe and Co too low in energy beside many of their compounds, so one that has been made can seem unstable, most of all where that element is among its competing phases.", "In our tests r²SCAN made most magnetic metals' net moments too large, a few by over half. A weak moment can be several times too large, and even a large one may not be real."], "caution": "Some of these results are doubtful; see the notes after them.", "structure": {"cell": {"a": 7.592, "b": 3.27, "c": 9.023, "beta": 92.75}, "sites": [["Mg", "1a", 0, 0, 0], ["Zr", "2n", 0.2949, 0.5, 0.5628], ["Zr", "2n", 0.328, 0.5, 0.1583], ["Co", "2m", 0.4296, 0, 0.3671], ["In", "2m", 0.0464, 0, 0.3275], ["In", "2m", 0.3328, 0, 0.8613]], "relaxed_in": "r²SCAN", "starting_structure": "a calculated one, made by putting other elements into a structure from the Materials Project or the Crystallography Open Database and relaxing it with the learned potential PET-OMat"}, "values": {"magnetic_order": "ferrimagnetic", "kind_of_order_is_decided_in_this_method": true, "net_moment_μB_per_formula_unit": 0.41, "magnetisation_T": 0.021, "site_moments_μB": {"Mg": 0.05, "Zr1": [0.03, -0.03], "Zr2": [0.11, -0.02], "Co": [1.01, -1.01]}, "spin_polarisation_at_fermi_level_percent": 5, "list_of_orders": [{"order": "the ground state's order (spins opposed in all of the Co–Co pairs at 2.59 Å, none at 6.73 Å, none at 7.01 Å and all at 7.05 Å)", "energy_meV_per_magnetic_atom": -25}, {"order": "spins opposed in all of the Co–Co pairs at 2.59 Å, none at 6.73 Å, all at 7.01 Å and all at 7.05 Å", "energy_meV_per_magnetic_atom": -22}, {"order": "spins opposed in all of the Co–Co pairs at 2.59 Å, all at 6.73 Å, all at 7.01 Å and all at 7.05 Å", "energy_meV_per_magnetic_atom": -19.7}, {"order": "spins opposed in all of the Co–Co pairs at 2.59 Å, all at 6.73 Å, none at 7.01 Å and all at 7.05 Å", "energy_meV_per_magnetic_atom": -18.3}, {"order": "parallel spins (0.8 μB on Co)", "energy_meV_per_magnetic_atom": 0}]}, "ground_state": {"method": "r²SCAN", "program": "dft", "energy_above_hull_meV_per_atom": 39}, "notes_on_the_results": {"notes": ["By their coarse meshes of k-points, the list's energies can be several meV off.", "Spins are opposed in all of the Co–Co pairs at 2.58 Å and in none at 3.27 Å.", "This is the lowest state found from 17 collinear starts. The list's distances and energies, per Co, are from rougher runs with fewer k-points, on the structure relaxed from parallel spins. With the two compared states relaxed and with the full k-points, this state lies 26 meV per Co below parallel spins. The list leaves out further states, from −2.1 up."]}}